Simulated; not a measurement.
{"step": "CH3CHC(O)CHCCHC* + O* → CH2CHC(O)CHCCHC* + OH*", "face": "Ru(0001)", "about": "Part of a network of reactions for the thermal atomic layer deposition of Ru on itself. The slab was cut from the crystal at rev-vdW-DF2's lattice (a = 2.711, c = 4.276 Å), and is 6.4 Å thick, with its lowest 50% of atoms held. In rev-vdW-DF2's tests of this slab with Cl, CO and an adatom, a finer k-mesh than the energies' moved an energy of adsorption by up to 0.01 eV (0.5%), a wider cell (where the site was the same) by 0.01 eV (0.6%), and more held layers by 0.07 eV (3.3%), where the percentages are of those energies' mean size.", "method": "Plane-wave PAW DFT in our DFT code. rev-vdW-DF2 made the structures and vibrations, from starts that learned potentials proposed, and r²SCAN+rVV10, optB88-vdW and RPBE are single points on those structures. optB88-vdW is close kin to rev-vdW-DF2, so their agreement shows little, and RPBE has no dispersion, so it binds large fragments too weakly. A star marks what is adsorbed. Each fragment is alone in its cell on a clean face, where a film that grows is crowded and rough. Energies are electronic, with no zero-point energy unless they say so. The slab is Ru64, with its lowest 32 atoms held, in a cell of 1.02 nm² by 25 Å, with a dipole correction. Its k-mesh is 2×2 shifted for structures and 3×3 shifted for energies, which are extrapolated from a Gaussian smearing of 0.2 eV. Each energy had a search for lower electronic states. rev-vdW-DF2's also tested for a magnet, and the other methods have spin only where it found one. Wavenumbers are with the slab held still, so by the reduced mass the stretch of a bond to one of its atoms is too low, by up to about half where that atom is much the lighter. Reactants and products are each at their lowest found, and apart, from runs that aren't among those timed here. Atoms count as bonded within 1.22 times the sum of their covalent radii plus 0.1 Å, and hollows of different stacking aren't told apart.", "search": "The learned potential PET-MAD began 18 scans and 40 guesses with the bonds half made, and refined the lowest, which it also tried at 24 other places. Another learned potential climbed from 32 copies of the lowest tops. DFT tried 3 of the lowest paths, and a lower one may exist. Moves between sites and conformers are taken to be faster than the step. One calculator jumped between all these structures, which is the likely cause of any warning on its trajectory's energy.", "known_errors": ["Against 15 barriers of small molecules on Ru, Rh, Ir and NiAl, derived from measurements (three are those of functionals that match molecular beams, one of them RPBE), the mean absolute error was 0.41 eV (46% of the mean size) in rev-vdW-DF2, 0.50 (55%) in r²SCAN+rVV10, 0.35 (39%) in optB88-vdW and 0.16 (18%) in RPBE. On average rev-vdW-DF2 put the 7 from the gas 0.56 eV (77%) too low, the 5 splittings on the surface 0.29 eV (31%) too low and the 3 recombinations 0.28 eV (22%) too high. In rev-vdW-DF2, 29 differences between them of over 0.2 eV (0.87 on average) were 58% off, and 86% had the right sign. So rev-vdW-DF2 missed our pass mark (0.2 eV and 25%, with differences under 50% off and 85% right in sign). RPBE met it. Trends between faces are barely tested. No measured case had a halogen, a precursor or a large ligand, or was on Mo or a silicide.", "A random 162 steps were searched again on PET-MAD alone, about three times as hard and from another seed. In rev-vdW-DF2 its top was over 0.1 eV lower (about 14% of a typical barrier) in 24, and that much higher in 11. Only 10 of the lower ones were converged saddles that lead to the products, and those were at most 0.5 eV lower.", "As a test of the program alone, VASP made r²SCAN+rVV10 single points on the same structures for 1099 steps of smaller fragments without spin. Its barriers differed from our DFT code's by a mean 0.004 eV (0.6% of their mean size), and by at most 0.03."], "outcome": "The top is a saddle that was converged on DFT's forces, with a negative curvature along its mode. DFT relaxations from its two sides gave the structures before and after it. Those could stop at 0.05 eV/Å, so either may be a shelf and no true minimum.", "top_above_the_reactants_eV": {"rev-vdW-DF2": 1.34, "r²SCAN+rVV10": 1.43, "optB88-vdW": 1.43, "RPBE": 1.45, "range": "0.11 eV, 8% of their mean size (0.09 eV without RPBE)"}, "reaction_energy_eV": {"rev-vdW-DF2": 0.21, "r²SCAN+rVV10": 0.17, "optB88-vdW": 0.32, "RPBE": 0.32, "range": "0.15 eV, 59% of their mean size (0.15 eV without RPBE)", "signs": "agree"}, "rates": {"about": "By transition-state theory, at kT/h over the highest in free energy of the top and the two sides, with no tunnelling, diffusion or count of equivalent paths. Where two fragments meet, a constant is per site, and is to be multiplied by both coverages. The adsorbate's atoms vibrate harmonically on a rigid slab, with imaginary modes and those under 50 cm⁻¹ raised to that, which understates the entropy of what is loosely bound.", "°C": [200, 300, 400], "forward": {"rev-vdW-DF2_zero_point_change_to_the_top_eV": -0.15, "rev-vdW-DF2_prefactor_over_the_top_at_300_°C_per_s": "5.2e+12", "log10_rate_constant_per_s": {"rev-vdW-DF2": [-0.1, 2.2, 3.8], "r²SCAN+rVV10": [-1.0, 1.4, 3.2], "optB88-vdW": [-1.0, 1.4, 3.2], "RPBE": [-1.2, 1.3, 3.0], "range": [1.1, 0.9, 0.8], "range_without_RPBE": [0.9, 0.8, 0.6]}}, "backward": {"rev-vdW-DF2_zero_point_change_to_the_top_eV": -0.1, "rev-vdW-DF2_prefactor_over_the_top_at_300_°C_per_s": "3.8e+12", "log10_rate_constant_per_s": {"rev-vdW-DF2": [1.5, 3.5, 4.8], "r²SCAN+rVV10": [0.2, 2.4, 3.9], "optB88-vdW": [1.8, 3.7, 5.0], "RPBE": [1.6, 3.6, 4.9], "range": [1.6, 1.3, 1.1], "range_without_RPBE": [1.6, 1.3, 1.1]}}}, "in_rev-vdW-DF2": {"apart": {"CH3CHC(O)CHCCHC*": "C to 3 Ru (×2); C to 1 Ru (×4); O to 1 Ru", "O*": "O to 3 Ru", "CH2CHC(O)CHCCHC*": "C to 3 Ru (×2); C to 1 Ru (×4); O to 1 Ru; C to 2 Ru", "OH*": "O to 3 Ru"}, "along_the_path": {"before": {"eV_against_the_top_on_the_structures_mesh": -0.58, "parting_C11–H14_Å": 1.18, "forming_H14–O15_Å": 2.1, "bonded": "C to 3 Ru; C to 1 Ru (×5); C to 2 Ru; O to 1 Ru; H to 1 Ru; O to 3 Ru"}, "top": {"eV_against_the_top_on_the_structures_mesh": 0.0, "parting_C11–H14_Å": 1.42, "forming_H14–O15_Å": 1.27, "bonded": "C to 3 Ru; C to 1 Ru (×5); C to 2 Ru; O to 1 Ru; O to 3 Ru"}, "after": {"eV_against_the_top_on_the_structures_mesh": -0.89, "parting_C11–H14_Å": 3.12, "forming_H14–O15_Å": 0.98, "bonded": "C to 3 Ru; C to 1 Ru (×5); C to 2 Ru; O to 1 Ru; O to 3 Ru"}}, "at_the_top": {"bonds_to_the_slab_Å": {"C1–Ru(s)": [2.0, 2.01, 2.07], "C2–Ru(s)": [2.21], "C4–Ru(s)": [2.1, 2.26], "C5–Ru(s)": [2.21], "C7–Ru(s)": [2.34], "O8–Ru(s)": [2.08], "C9–Ru(s)": [2.18], "C11–Ru(s)": [2.33], "O15–Ru(s)": [2.09, 2.09, 2.22]}, "own_bonds_Å": {"C1–C2": 1.44, "C2–C4": 1.43, "C4–C5": 1.46, "C5–C7": 1.44, "C7–O8": 1.33, "C7–C9": 1.47, "C9–C11": 1.45}, "bader_charge_e": -1.99, "bader_charges_e": {"C1": -0.5, "C2": -0.06, "C4": -0.25, "C5": -0.12, "C7": 0.6, "O8": -1.06, "C9": -0.12, "C11": -0.23, "O15": -0.94}, "work_function_eV": {"clean": 5.3, "with_it": 4.69}, "d_band_centre_of_the_bonded_atoms_when_clean_eV": -1.46, "largest_move_of_a_slab_atom_Å": 0.26, "wavenumbers_cm-1": "1435i 136 152 206 270 278 282 322 332 360 392 412 414 460 479 513 520 532 591 625 642 690 743 771 830 853 905 955 994 1069 1106 1132 1188 1211 1252 1283 1293 1331 1364 1406 2951 2979 3024 3040 3067", "structure_Å": "C1 0.00 0.00 1.24; C2 0.81 -0.81 2.11; H3 1.41 -0.37 2.92; C4 1.01 -2.17 1.71; C5 2.16 -2.97 2.12; H6 1.98 -3.96 2.56; C7 3.51 -2.48 2.11; O8 3.82 -1.19 2.07; C9 4.60 -3.46 2.18; H10 4.31 -4.48 2.44; C11 5.94 -3.01 2.53; H12 6.58 -3.77 2.98; H13 5.92 -2.05 3.06; H14 6.95 -2.37 1.76; O15 7.99 -1.69 1.51; Ru(s) 9.45 -0.84 0.06; Ru(s) 1.47 -0.77 0.00; Ru(s) 0.08 1.64 0.09; Ru(s) 0.09 -3.11 0.08; Ru(s) 2.76 -3.16 0.00; Ru(s) 4.12 -0.76 0.05; Ru(s) 5.56 -3.20 0.24; Ru(s) 8.24 -3.11 -0.01; Ru(s) 6.90 -0.75 0.00"}}, "run_times": ["a search for a fragment's poses with the learned potential PET-MAD (78 atoms): 244 s on 16 vCPUs (AMD EPYC).", "a search for a step's saddles with the learned potential PET-MAD (79 atoms): 1,367 s on 16 vCPUs (AMD EPYC).", "rev-vdW-DF2 search for a saddle and its ends in our DFT code, with the learned potential PET-MAD choosing the steps (79 atoms): 648 s on 16 vCPUs (AMD EPYC).", "rev-vdW-DF2 relaxation of a slab in our DFT code (64 atoms): 29 s on 16 vCPUs (AMD EPYC).", "rev-vdW-DF2 single point on a slab in our DFT code, with a search for lower electronic states, 3 runs (64 to 79 atoms): 18 to 319 s each on 16 vCPUs (AMD EPYC).", "r²SCAN+rVV10 single point on a slab in our DFT code, with a search for lower electronic states, 2 runs (64 to 79 atoms): 115 to 132 s each on 16 vCPUs (AMD EPYC).", "optB88-vdW single point on a slab in our DFT code, with a search for lower electronic states, 2 runs (64 to 79 atoms): 35 to 68 s each on 16 vCPUs (AMD EPYC).", "RPBE single point on a slab in our DFT code, with a search for lower electronic states, 2 runs (64 to 79 atoms): 31 to 57 s each on 16 vCPUs (AMD EPYC).", "searches for saddles and their ends with a learned potential, and not DFT (79 atoms): 14 s on one shared H100.", "rev-vdW-DF2 force constants of an adsorbate by finite differences in our DFT code, 3 runs (79 atoms): 394 to 444 s each on 16 vCPUs (AMD EPYC)."]}